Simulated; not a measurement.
{"fragment": "H2O", "formula": "H2O", "covered_by": "PhMe*, 2 in the cell, or 1.1 a nm²", "abbreviations": {"PhMe": "toluene, C7H8"}, "face": "Mo(110)", "about": "Part of a network of reactions for the thermal atomic layer deposition of Mo on itself. The slab was cut from the crystal at rev-vdW-DF2's lattice (a = 3.149 Å), and is 6.7 Å thick, with its lowest 50% of atoms held. In rev-vdW-DF2's tests of this slab with Cl, CO and an adatom, a finer k-mesh than the energies' moved an energy of adsorption by up to 0.03 eV (1.5%), a wider cell (where the site was the same) by 0.02 eV (0.8%), and more held layers by 0.02 eV (0.9%), where the percentages are of those energies' mean size. ", "method": "Plane-wave PAW DFT in our DFT code. rev-vdW-DF2 made the structures and vibrations, from starts that learned potentials proposed, and r²SCAN+rVV10, optB88-vdW and RPBE are single points on those structures. optB88-vdW is close kin to rev-vdW-DF2, so their agreement shows little. RPBE has no dispersion, so it binds large fragments too weakly, to the slab and to each other. A star marks what is adsorbed. Energies are electronic, with no zero-point energy unless they say so. PET-MAD ran with D3 dispersion. The slab is Mo100, with its lowest 50 atoms held, in a cell of 1.75 nm² by 25 Å, with a dipole correction. Its k-mesh is 2×2 shifted for structures and 3×3 for energies, which are extrapolated from a Gaussian smearing of 0.2 eV. Each energy had a search for lower electronic states. rev-vdW-DF2's also tested for a magnet, and the other methods have spin only where it found one. In a bond or a structure the slab's atoms are marked (s) and the layer's (l), and z is from the slab's highest atom under the layer alone. Atoms count as bonded within 1.22 times the sum of their covalent radii plus 0.1 Å, and hollows of different stacking aren't told apart. Wavenumbers are with the slab held still, so by the reduced mass the stretch of a bond to one of its atoms is too low, by up to about half where that atom is much the lighter. The layer is held still too, so the stretch of a heavy atom's bond to one of its light atoms can be several times too low. The layer's copies are spectators, and whatever the equation names is added to them. Every structure has that same count, which stay whole on the slab but are arranged anew, and its energy is taken against the layer alone, as its own search arranged it, which needn't be the lowest way. What is added can squeeze the spectators into the rest of a small cell, which can cost more than on a wide face at this coverage. Only a metal atom that is added, bare or in a complex, may bond to spectators, and not if one of its ligands is their like. Any other bond to one counts as another species, and so as another step. Whether such a layer would form, or last at a process's temperature, isn't tested here.", "the_layer_alone_in_rev-vdW-DF2": {"copies_by_their_bonds": {"C to 1 Mo (×3); C to 2 Mo (×2); C to 3 Mo": 2}}, "known_errors": ["Against 9 binding energies of H, O and small molecules on Ru, Rh and Ir, derived from measurements, the mean absolute error was 0.33 eV (29% of the mean size) in rev-vdW-DF2, 0.49 (43%) in r²SCAN+rVV10, 0.33 (29%) in optB88-vdW and 0.29 (25%) in RPBE. In rev-vdW-DF2, all of them were too strong. RPBE's error is mostly that of NH₃ and two alkanes, which it binds too weakly or not at all. In rev-vdW-DF2, 7 differences between them of over 0.2 eV (0.61 on average) were 25% off, and 100% had the right sign. So rev-vdW-DF2 missed our pass mark (0.2 eV and 25%, with differences under 50% off and 85% right in sign). Trends between faces are barely tested. No measured case had a halogen, a precursor or a large ligand, or was on Mo or a compound.", "That check is of clean faces. Among spectators only two values were checked, water's binding among O on Ru and CO's barrier to burning among O on Rh (with 0.44 of a layer, against the measured 0.5), and the mean absolute error was 0.18 eV (20% of the mean size) in rev-vdW-DF2, 0.33 (37%) in r²SCAN+rVV10, 0.18 (21%) in optB88-vdW and 0.27 (30%) in RPBE. These are too few for a pass.", "A lower arrangement may exist. A fragment that is no step's reactant has seldom had such a start.", "Of 161 random states and tops on covered faces, a search twice as long from another seed found one lower by over 0.1 eV for 29 (18%), by 1.12 eV at most, and only a higher one for 25. It found one for 1 of the 2 that had none.", "In 14 random cases with no spin in the narrower cells, VASP's r²SCAN+rVV10 gave the saddles' heights over their two ends within 0.008 eV of this program's on average (1.0% of their mean size), and 0.04 eV at worst."], "search": "The learned potential PET-MAD relaxed 73 starts, and then 32 changes to the lowest. Another learned potential relaxed the lowest again. DFT relaxed 4 of the proposed structures.", "reaction": "H2O(g) → H2O*", "its_energy_eV": {"covered": {"rev-vdW-DF2": -0.63, "r²SCAN+rVV10": -0.73, "optB88-vdW": -0.64, "RPBE": -0.23, "range": "0.50 eV, 90% of their mean size (0.10 eV without RPBE)", "signs": "agree"}, "clean": {"rev-vdW-DF2": -0.68, "r²SCAN+rVV10": -0.79, "optB88-vdW": -0.69, "RPBE": -0.29}}, "rise_from_the_clean_face_eV": {"rev-vdW-DF2": 0.05, "r²SCAN+rVV10": 0.07, "optB88-vdW": 0.04, "RPBE": 0.06, "range": "0.03 eV, of values near zero (0.03 eV without RPBE)", "signs": "agree"}, "in_rev-vdW-DF2": {"bonded": "O to 1 Mo", "bonded_on_the_clean_face": "O to 1 Mo", "bonds_to_the_slab_Å": {"O1–Mo(s)": [2.33]}, "own_bonds_Å": {"O1–H2": 0.98, "O1–H3": 0.98}, "bader_charge_e": -0.05, "bader_charges_e": {"O1": -1.16, "H2": 0.55, "H3": 0.55}, "work_function_eV": {"the_layer_alone": 3.99, "with_it": 3.84}, "wavenumbers_cm-1": "68 91 172 240 477 504 1510 3449 3540", "to_the_nearest_spectators_Å": ["O1–H(l) 3.01", "H3–H(l) 3.45"], "structure_Å": "O1 0.00 0.00 2.29; H2 0.85 0.47 2.44; H3 0.17 -0.95 2.48; Mo(s) -0.08 0.00 -0.04; H(l) -1.26 2.73 2.15; H(l) -2.69 -2.84 2.83"}, "notes": ["Some of the clean face's values are from a cell of another width."], "run_times": ["a search for a fragment's layers with the learned potential PET-MAD (175 atoms): 1,630 s on 16 vCPUs (AMD EPYC).", "anneals by molecular dynamics, and relaxations with a learned potential, and not DFT (130 atoms): 56 s on one shared H100.", "relaxations with a learned potential, and not DFT, 2 runs (130 to 133 atoms): 2 s each on one shared H100.", "rev-vdW-DF2 relaxation of a slab in our DFT code, 8 runs (130 to 133 atoms): 280 to 1,035 s each on 16 vCPUs (AMD EPYC, Intel Xeon).", "rev-vdW-DF2 single point on a slab in our DFT code, with a search for lower electronic states, 3 runs (130 to 133 atoms): 67 to 863 s each on 16 vCPUs (AMD EPYC, Intel Xeon).", "a search for a fragment's poses with the learned potential PET-MAD (103 atoms): 180 s on 16 vCPUs (Intel Xeon).", "a search for a fragment's poses among spectators with the learned potential PET-MAD (133 atoms): 790 s on 16 vCPUs (Intel Xeon).", "r²SCAN+rVV10 single point on a slab in our DFT code, with a search for lower electronic states, 2 runs (130 to 133 atoms): 367 to 969 s each on 16 vCPUs (AMD EPYC, Intel Xeon).", "optB88-vdW single point on a slab in our DFT code, with a search for lower electronic states, 2 runs (130 to 133 atoms): 108 to 188 s each on 16 vCPUs (AMD EPYC, Intel Xeon).", "RPBE single point on a slab in our DFT code, with a search for lower electronic states, 2 runs (130 to 133 atoms): 120 to 132 s each on 16 vCPUs (Intel Xeon).", "rev-vdW-DF2 force constants of an adsorbate by finite differences in our DFT code (133 atoms): 2,378 s on 16 vCPUs (Intel Xeon)."]}